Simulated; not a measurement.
{"formula": "InIrO4", "space_group": "P2_1/c", "property": "surface energy and work function", "of": {"face": "(0 0 1)", "termination": "O, with O at 0.24 Å and InIr at 0.91 Å beneath it as cut"}, "method": {"name": "r²SCAN on a slab", "program": "dft", "known_error": "In our r²SCAN tests on four faces of Fe and Ni, work functions were 0.25 to 1.0 eV too low, and Fe's mean surface energy matched measurement; other magnets' are untested."}, "notes": ["Those differ slightly, which adds to the error of any difference between the runs, and can by itself fail a check.", "The slab was started in the crystal's magnetic order, and no other was tried at the face.", "The surface stress is rough: in our test on one face of a metal, it went from 0.8 to 1.9 N/m with the mesh and the thickness.", "The moments are sizes, for each element's outermost atoms, however deep those lie. Each is within a sphere whose radius is about 0.4 of its atom's shortest bond, so a change in that bond at the face changes the value by that alone.", "The cut breaks 7.4 In–O (2.11 Å) and 7.4 Ir–O (1.98 Å) bonds per nm², for the two new faces together.", "The slab is bare and stoichiometric. A learned potential (PET-OMat) chose its cut and starting positions, from which r²SCAN relaxed it. A reconstruction may have been missed, and no other thickness was tried.", "The values leave out spin–orbit coupling.", "The remaining notes are on the crystal's structure and ground state.", "Without a U, r²SCAN can turn an insulating oxide or halide with moments into a metal.", "The magnetic orders were compared without spin–orbit coupling, which is strong on Ir, and can change which is lowest.", "r²SCAN can give a metal moments that are too large, or that the real one lacks, and can choose the wrong order."], "caution": "The crystal's structure or ground state is in some doubt; see the notes after the results.", "values": {"surface_energy_J_per_m2": 1.53, "work_function_eV": 5.92, "tensile_surface_stress_averaged_over_directions_N_per_m": 2.3, "outer_atoms_move_out_from_slab_middle_A": {"O": -0.08}, "moment_within_spheres_of_topmost_atoms_μB": {"Ir": 0.54}, "their_moment_within_spheres_in_the_crystal_μB": {"Ir": 0.58}}, "structure": {"cell": {"a": 5.741, "b": 4.683, "c": 5.545, "beta": 108.92}, "sites": [["In", "2a", 0, 0, 0], ["Ir", "2d", 0.5, 0, 0.5], ["O", "4e", 0.1693, 0.1601, 0.3713], ["O", "4e", 0.3709, 0.7104, 0.6739]], "relaxed_in": "r²SCAN", "starting_structure": "a calculated one from the Open Quantum Materials Database", "slab": {"atoms": 48, "thickness_A": 10.5, "surface_cell": {"a": 4.68, "b": 11.48, "gamma": 90.0}}}, "ground_state": {"method": "r²SCAN", "program": "dft", "energy_above_hull_meV_per_atom": 24, "magnetic_order": "antiferromagnetic"}, "notes_on_the_results": {"notes": ["The slab has a gap of 0.19 eV, at whose middle the Fermi level is taken.", "The remaining notes are on the crystal's structure and ground state.", "By the formula's charges, its Ir has four 5d electrons, and in an octahedron spin–orbit coupling usually leaves such an ion with no moment (J = 0). So the real crystal may well have no moments on Ir, and no order of them. In our tests K₂OsBr₆ and Ba₂YIrO₆ kept their moments even with the coupling, though both are really non-magnetic (Warzanowski et al., doi:10.1103/PhysRevB.108.125120, 2023; and Hammerath et al., arXiv:1707.06027, 2017)."]}, "run_times": {"this_property": ["The learned potential PET-OMat, first guess at the structure, which DFT may not use (24 atoms): 13 s on 4 vCPUs (AMD EPYC).", "The learned potential PET-OMat, screening and relaxations of candidate slabs, 4 runs: from 72 s (at most 96 atoms, 1 face) to 6.9 min (at most 96 atoms, 11 faces) on 16 vCPUs, summing to 14 min.", "r²SCAN relaxation in a fixed cell, 2 runs (spin-polarised, cell with vacuum): 6.2 min (48 atoms, 28 k-points, 8 steps) and 6.4 min (96 atoms, 20 k-points, 7 steps) on 16 vCPUs (AMD EPYC).", "r²SCAN relaxation in a fixed cell (48 atoms, 32 k-points, spin-polarised, cell with vacuum, 8 steps): 9 s on one H100 GPU.", "r²SCAN single point, 4 runs (spin-polarised): from 5 s (24 atoms, 780 k-points) to 10 s (96 atoms, 40 k-points, cell with vacuum) on one H100 GPU, summing to 28 s.", "r²SCAN single point, 2 runs (spin-polarised): 67 s (24 atoms, 720 k-points) and 80 s (48 atoms, 360 k-points) on 16 vCPUs (AMD EPYC).", "r²SCAN relaxation in a fixed cell, 2 runs (24 atoms, 56 k-points, spin-polarised, cell with vacuum): 13 min (4 steps) and 14 min (5 steps) on 16 vCPUs (AMD EPYC).", "r²SCAN single point (24 atoms, 120 k-points, spin-polarised, cell with vacuum): 14 min on 16 vCPUs (AMD EPYC).", "r²SCAN single point (48 atoms, 60 k-points, spin-polarised, cell with vacuum): 41 s on one H100 GPU.", "r²SCAN single point with band energies (48 atoms, 60 k-points, bands at 18 k-points, spin-polarised, cell with vacuum): 3.0 min on 16 vCPUs (AMD EPYC).", "Together these used 19 vCPU-hours and 77 s of an H100.", "These runs were for 4 cuts of its faces together."]}}